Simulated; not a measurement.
{"formula": "CoNi9Ge2", "space_group": "P4/mmm", "property": "magnetic ground state among collinear orders", "method": {"name": "r²SCAN", "program": "dft", "known_error": "On metals of V to Ni other than oxides and halides in our tests, it told rightly whether a magnet has a net moment or is an antiferromagnet in 82 of 96, made strong magnets' net moments 14% too large on average, and gave moments to 13 of 22 that have no magnetic order. Its competing phases and elements may have used any of our builds. Put on one zero, their energies agreed within 0.13 meV per atom in nine of ten, but about one magnetic run in fifty ended in another state."}, "notes": ["The moments are spins alone, and a site's is that within a sphere whose radius is about 0.4 of its atom's shortest bond.", "A label such as Ni1 counts that element's sites, in the structure's order.", "Moments that are too large can reverse the polarisation's sign, as they do in iron.", "r²SCAN puts the magnetic metals Cr, Fe and Co too low in energy beside many of their compounds, so one that has been made can seem unstable, most of all where that element is among its competing phases.", "In our tests r²SCAN made most magnetic metals' net moments too large, a few by over half. A weak moment can be several times too large, and even a large one may not be real."], "caution": "Some of these results are doubtful; see the notes after them.", "values": {"magnetic_order": "ferromagnetic", "kind_of_order_is_decided_in_this_method": false, "net_moment_μB_per_formula_unit": 5.33, "magnetisation_T": 0.47, "site_moments_μB": {"Co": 2.13, "Ni1": 0.83, "Ni3": 0.25, "Ni4": 0.58}, "spin_polarisation_at_fermi_level_percent": -67, "list_of_orders": [{"order": "parallel spins", "energy_meV_per_magnetic_atom": 0}, {"order": "spins opposed in none of the Co–Ni1 pairs at 2.49 Å, none of the Co–Co pairs at 3.52 Å and all at 10.56 Å", "energy_meV_per_magnetic_atom": 3.2}, {"order": "spins opposed in half of the Co–Ni1 pairs at 2.49 Å, all of the Co–Co pairs at 3.52 Å and none at 10.56 Å (0.5 μB on Ni)", "energy_meV_per_magnetic_atom": 57}]}, "structure": {"cell": {"a": 3.523, "c": 10.559}, "sites": [["Co", "1a", 0, 0, 0], ["Ni", "1c", 0.5, 0.5, 0], ["Ni", "2e", 0, 0.5, 0.5], ["Ni", "2h", 0.5, 0.5, 0.3329], ["Ni", "4i", 0, 0.5, 0.1636], ["Ge", "2g", 0, 0, 0.3324]], "relaxed_in": "r²SCAN", "starting_structure": "a calculated one from the Alexandria database"}, "ground_state": {"method": "r²SCAN", "program": "dft", "energy_above_hull_meV_per_atom": 21}, "notes_on_the_results": {"notes": ["By their coarse meshes of k-points, the list's energies can be several meV off.", "The polarisation is averaged over about 0.1 eV, and is negative since it favours the minority spin.", "The magnetic order is undecided, since the lowest states are too close to rank with confidence. One of them has opposed spins and no net moment, and the values are for another.", "This is the lowest state found from 14 collinear starts. The list's distances and energies, per magnetic atom, are from rougher runs with fewer k-points, on the structure relaxed from parallel spins. With the two compared states relaxed and with the full k-points, the best other state lies 3.9 meV per magnetic atom higher. The list leaves out further states, from +58 up. The atoms that count as magnetic here are all of the Co and 5/9 of the Ni."]}}